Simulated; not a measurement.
{"series": "Permittivity and gap: perovskite SrTiO₃ with n times 1 Ba for Sr, in the lowest arrangement found, as a (111) film at 0% biaxial strain", "what_changes": "the share", "about": "These values are gathered from the members' own records, and the series may have further members that aren't given here. A pair of members is compared in the methods that have both. The methods disagree on it if two put it in opposite orders, each by more than any stated margin, and it's otherwise too close to tell if one is within that margin. Signs are counted likewise. A percentage is null where the mean size is within the margin. Agreement between methods doesn't show that they're right.", "quantities": [{"quantity": "1000 over the static permittivity normal to the film", "methods_and_checks": [{"for": ["n = 0"], "about": "DFT in VASP at 0 K, in small ordered cells, from structures that the learned potential PET-MAD proposed. Each functional has its own relaxations. A ferroelectric cell's permittivity is that of one frozen domain. So a dopant or strain that makes it more polar can lower it here, and yet raise it at room temperature, by bringing the Curie point nearer. No such permittivity has a check against measurements. Of the checks against measurements that bear on such cells, r²SCAN+rVV10 passed 2 and missed 3, as the members' records say. Undoped SrTiO₃ is slightly ferroelectric here in r²SCAN+rVV10 and PBEsol, but not in the LDA, so a change that undoes this can raise its permittivity. The real crystal isn't polar even when cold, because of its ions' quantum motion, which is left out here."}, {"for": ["n = 1 in 4 formula units, Sr₃BaTi₄O₁₂", "n = 3 in 4 formula units, SrBa₃Ti₄O₁₂"], "about": "DFT in VASP at 0 K, in small ordered cells, from structures that the learned potential PET-MAD proposed. Each functional has its own relaxations. A ferroelectric cell's permittivity is that of one frozen domain. So a dopant or strain that makes it more polar can lower it here, and yet raise it at room temperature, by bringing the Curie point nearer. No such permittivity has a check against measurements. Of the checks against measurements that bear on such cells, r²SCAN+rVV10 passed 2 and missed 4, as the members' records say. It missed the check of changes with doping and alloying. A doped cell is one arrangement in one shape of cell, either of which can decide the sign of a change. Undoped SrTiO₃ is slightly ferroelectric here in r²SCAN+rVV10 and PBEsol, but not in the LDA, so a change that undoes this can raise its permittivity. The real crystal isn't polar even when cold, because of its ions' quantum motion, which is left out here."}], "members": [{"member": "n = 0", "note": "By formal charges, its ions' shifts give a polarisation in µC/cm² of 8.6 in r²SCAN+rVV10, 13.4 in PBEsol and 0 in the LDA. Its own record lists a doubt.", "r²SCAN+rVV10": 3.0, "PBEsol": 6.2, "LDA": 1.5}, {"member": "n = 1 in 4 formula units, Sr₃BaTi₄O₁₂", "note": "By formal charges, its ions' shifts give a polarisation in µC/cm² of 14.3 in r²SCAN+rVV10, 16.4 in PBEsol and 9.5 in the LDA. Its own record lists a doubt.", "r²SCAN+rVV10": 4.2, "PBEsol": 4.9, "LDA": 2.0}, {"member": "n = 3 in 4 formula units, SrBa₃Ti₄O₁₂", "note": "By formal charges, its ions' shifts give a polarisation in µC/cm² of 21.1 in r²SCAN+rVV10, 21 in PBEsol and 15.5 in the LDA. Its own record lists a doubt.", "r²SCAN+rVV10": 12.1, "PBEsol": 11.0, "LDA": 6.4}], "agreement": {"margin": 0.3, "all methods": {"on_each_member's_sign": {"agree": 3, "disagree": 0}, "on_each_pair's_order": {"agree": 2, "disagree": 1}}, "PBEsol against r²SCAN+rVV10": {"on_each_member's_sign": {"agree": 3, "disagree": 0}, "on_each_pair's_order": {"agree": 2, "disagree": 1}, "mean_difference": 0.933, "mean_absolute_difference_as_percent_of_the_mean_size": 25.9, "mean_absolute_difference_in_changes_between_members_as_percent_of_their_mean_size": 47.3}, "LDA against r²SCAN+rVV10": {"on_each_member's_sign": {"agree": 3, "disagree": 0}, "on_each_pair's_order": {"agree": 3, "disagree": 0}, "mean_difference": -3.13, "mean_absolute_difference_as_percent_of_the_mean_size": 48.7, "mean_absolute_difference_in_changes_between_members_as_percent_of_their_mean_size": 46.2}}}, {"quantity": "1000 over the mean static permittivity", "methods_and_checks": [{"for": ["n = 0"], "about": "DFT in VASP at 0 K, in small ordered cells, from structures that the learned potential PET-MAD proposed. Each functional has its own relaxations. A ferroelectric cell's permittivity is that of one frozen domain. So a dopant or strain that makes it more polar can lower it here, and yet raise it at room temperature, by bringing the Curie point nearer. No such permittivity has a check against measurements. Of the checks against measurements that bear on such cells, r²SCAN+rVV10 passed 2 and missed 3, as the members' records say. Undoped SrTiO₃ is slightly ferroelectric here in r²SCAN+rVV10 and PBEsol, but not in the LDA, so a change that undoes this can raise its permittivity. The real crystal isn't polar even when cold, because of its ions' quantum motion, which is left out here."}, {"for": ["n = 1 in 4 formula units, Sr₃BaTi₄O₁₂", "n = 3 in 4 formula units, SrBa₃Ti₄O₁₂"], "about": "DFT in VASP at 0 K, in small ordered cells, from structures that the learned potential PET-MAD proposed. Each functional has its own relaxations. A ferroelectric cell's permittivity is that of one frozen domain. So a dopant or strain that makes it more polar can lower it here, and yet raise it at room temperature, by bringing the Curie point nearer. No such permittivity has a check against measurements. Of the checks against measurements that bear on such cells, r²SCAN+rVV10 passed 2 and missed 4, as the members' records say. It missed the check of changes with doping and alloying. A doped cell is one arrangement in one shape of cell, either of which can decide the sign of a change. Undoped SrTiO₃ is slightly ferroelectric here in r²SCAN+rVV10 and PBEsol, but not in the LDA, so a change that undoes this can raise its permittivity. The real crystal isn't polar even when cold, because of its ions' quantum motion, which is left out here."}], "members": [{"member": "n = 0", "note": "By formal charges, its ions' shifts give a polarisation in µC/cm² of 8.6 in r²SCAN+rVV10, 13.4 in PBEsol and 0 in the LDA. In r²SCAN+rVV10 a direction is too flat to resolve, so the value may be as low as 0. Its own record lists a doubt.", "r²SCAN+rVV10": 1.5, "PBEsol": 3.3, "LDA": 1.1}, {"member": "n = 1 in 4 formula units, Sr₃BaTi₄O₁₂", "note": "By formal charges, its ions' shifts give a polarisation in µC/cm² of 14.3 in r²SCAN+rVV10, 16.4 in PBEsol and 9.5 in the LDA. Its own record lists a doubt.", "r²SCAN+rVV10": 5.0, "PBEsol": 5.7, "LDA": 2.3}, {"member": "n = 3 in 4 formula units, SrBa₃Ti₄O₁₂", "note": "By formal charges, its ions' shifts give a polarisation in µC/cm² of 21.1 in r²SCAN+rVV10, 21 in PBEsol and 15.5 in the LDA. Its own record lists a doubt.", "r²SCAN+rVV10": 14.1, "PBEsol": 12.7, "LDA": 7.3}], "agreement": {"margin": 0.3, "all methods": {"on_each_member's_sign": {"agree": 3, "disagree": 0}, "on_each_pair's_order": {"agree": 3, "disagree": 0}}, "PBEsol against r²SCAN+rVV10": {"on_each_member's_sign": {"agree": 3, "disagree": 0}, "on_each_pair's_order": {"agree": 3, "disagree": 0}, "mean_difference": 0.367, "mean_absolute_difference_as_percent_of_the_mean_size": 18.9, "mean_absolute_difference_in_changes_between_members_as_percent_of_their_mean_size": 25.4}, "LDA against r²SCAN+rVV10": {"on_each_member's_sign": {"agree": 3, "disagree": 0}, "on_each_pair's_order": {"agree": 3, "disagree": 0}, "mean_difference": -3.3, "mean_absolute_difference_as_percent_of_the_mean_size": 48.1, "mean_absolute_difference_in_changes_between_members_as_percent_of_their_mean_size": 50.8}}}, {"quantity": "the permittivity between fields of ±1 MV/cm normal to the film", "methods_and_checks": [{"for": ["n = 0"], "about": "DFT in VASP at 0 K, in small ordered cells, from structures that the learned potential PET-MAD proposed. Each functional has its own relaxations. Of the checks against measurements that bear on such cells, r²SCAN+rVV10 passed none and missed 1, as the members' records say."}, {"for": ["n = 1 in 4 formula units, Sr₃BaTi₄O₁₂", "n = 3 in 4 formula units, SrBa₃Ti₄O₁₂"], "about": "DFT in VASP at 0 K, in small ordered cells, from structures that the learned potential PET-MAD proposed. Each functional has its own relaxations. Of the checks against measurements that bear on such cells, r²SCAN+rVV10 passed none and missed 1, as the members' records say. A doped cell is one arrangement in one shape of cell, either of which can decide the sign of a change."}], "members": [{"member": "n = 0", "note": "The field switches it in r²SCAN+rVV10 and PBEsol. Its own record lists a doubt.", "r²SCAN+rVV10": 302.0, "PBEsol": 340.0, "LDA": 262.0}, {"member": "n = 1 in 4 formula units, Sr₃BaTi₄O₁₂", "note": "The field switches it in every functional. Its own record lists a doubt.", "r²SCAN+rVV10": 348.0, "PBEsol": 373.0, "LDA": 304.0}, {"member": "n = 3 in 4 formula units, SrBa₃Ti₄O₁₂", "note": "The field switches it in every functional. Its own record lists a doubt.", "r²SCAN+rVV10": 181.0, "PBEsol": 186.0, "LDA": 363.0}], "agreement": {"margin": 9.1, "all methods": {"on_each_member's_sign": {"agree": 3, "disagree": 0}, "on_each_pair's_order": {"agree": 1, "disagree": 2}}, "PBEsol against r²SCAN+rVV10": {"on_each_member's_sign": {"agree": 3, "disagree": 0}, "on_each_pair's_order": {"agree": 3, "disagree": 0}, "mean_difference": 22.7, "mean_absolute_difference_as_percent_of_the_mean_size": 8.2, "mean_absolute_difference_in_changes_between_members_as_percent_of_their_mean_size": 19.8}, "LDA against r²SCAN+rVV10": {"on_each_member's_sign": {"agree": 3, "disagree": 0}, "on_each_pair's_order": {"agree": 1, "disagree": 2}, "mean_difference": 32.7, "mean_absolute_difference_as_percent_of_the_mean_size": 32.0, "mean_absolute_difference_in_changes_between_members_as_percent_of_their_mean_size": 135.3}}}, {"quantity": "the gap, in eV", "methods_and_checks": [{"for": ["n = 0"], "about": "DFT in VASP at 0 K, in small ordered cells, from structures that the learned potential PET-MAD proposed. Each functional has its own relaxations, but for the hybrids and any G₀W₀, which are on the r²SCAN+rVV10 structures. Of the checks against measurements that bear on such cells, HSE06 passed 1 and missed none, as the members' records say."}, {"for": ["n = 1 in 4 formula units, Sr₃BaTi₄O₁₂", "n = 3 in 4 formula units, SrBa₃Ti₄O₁₂"], "about": "DFT in VASP at 0 K, in small ordered cells, from structures that the learned potential PET-MAD proposed. Each functional has its own relaxations, but for the hybrids and any G₀W₀, which are on the r²SCAN+rVV10 structures. Of the checks against measurements that bear on such cells, HSE06 passed 1 and missed none, as the members' records say. A doped cell is one arrangement in one shape of cell, either of which can decide the sign of a change."}], "members": [{"member": "n = 0", "note": "Its own record lists a doubt.", "r²SCAN+rVV10": 2.39, "PBEsol": 2.11, "LDA": 1.97, "HSE06": 3.51, "dielectric-dependent hybrid": 3.43}, {"member": "n = 1 in 4 formula units, Sr₃BaTi₄O₁₂", "note": "Its own record lists a doubt.", "r²SCAN+rVV10": 2.4, "PBEsol": 2.02, "LDA": 1.9, "HSE06": 3.51, "dielectric-dependent hybrid": 3.45}, {"member": "n = 3 in 4 formula units, SrBa₃Ti₄O₁₂", "note": "Its own record lists a doubt.", "r²SCAN+rVV10": 2.6, "PBEsol": 2.19, "LDA": 2.02, "HSE06": 3.71, "dielectric-dependent hybrid": 3.71}], "agreement": {"margin": 0.02, "all methods": {"on_each_member's_sign": {"agree": 3, "disagree": 0}, "on_each_pair's_order": {"agree": 2, "disagree": 0, "too_close_to_tell": 1}}, "PBEsol against r²SCAN+rVV10": {"on_each_member's_sign": {"agree": 3, "disagree": 0}, "on_each_pair's_order": {"agree": 2, "disagree": 0, "too_close_to_tell": 1}, "mean_difference": -0.357, "mean_absolute_difference_as_percent_of_the_mean_size": 14.5, "mean_absolute_difference_in_changes_between_members_as_percent_of_their_mean_size": 61.9}, "LDA against r²SCAN+rVV10": {"on_each_member's_sign": {"agree": 3, "disagree": 0}, "on_each_pair's_order": {"agree": 2, "disagree": 0, "too_close_to_tell": 1}, "mean_difference": -0.5, "mean_absolute_difference_as_percent_of_the_mean_size": 20.3, "mean_absolute_difference_in_changes_between_members_as_percent_of_their_mean_size": 76.2}, "HSE06 against r²SCAN+rVV10": {"on_each_member's_sign": {"agree": 3, "disagree": 0}, "on_each_pair's_order": {"agree": 2, "disagree": 0, "too_close_to_tell": 1}, "mean_difference": 1.11, "mean_absolute_difference_as_percent_of_the_mean_size": 45.2, "mean_absolute_difference_in_changes_between_members_as_percent_of_their_mean_size": 4.8}, "dielectric-dependent hybrid against r²SCAN+rVV10": {"on_each_member's_sign": {"agree": 3, "disagree": 0}, "on_each_pair's_order": {"agree": 2, "disagree": 0, "too_close_to_tell": 1}, "mean_difference": 1.07, "mean_absolute_difference_as_percent_of_the_mean_size": 43.3, "mean_absolute_difference_in_changes_between_members_as_percent_of_their_mean_size": 33.3}}}]}